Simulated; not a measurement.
{"formula": "Sr2CoRuO6", "space_group": "C2/m", "property": "Bader charges", "method": {"name": "r²SCAN+U (U = 2.3 eV on Co), with Bader's analysis of the density", "program": "our DFT code", "known_error": "In our tests on over 100 crystals, our DFT code's and VASP's mean charges of an element differed by 0.01 e in the median, and by about 0.3 e at most, in perchlorates, where our DFT code's match a calculation with all the electrons."}, "notes": ["Sites are numbered by element in the order of the structure's list, and are given only where an element's atoms differ by 0.05 e or more.", "A Bader charge is not an oxidation state: in a salt it's usually smaller, and in an alloy it also counts how the atoms share the space.", "Our own script averages the atoms' charges, and gives any maximum of the density on a bond between two like atoms of a non-metal or metalloid to those atoms.", "The remaining notes are on the crystal's structure and ground state.", "r²SCAN+U can choose the wrong magnetic order, or give one to a crystal that really has none."], "caution": "The crystal's structure or ground state is in some doubt; see the notes after the results.", "structure": {"cell": {"a": 7.563, "b": 8.01, "c": 5.456, "beta": 133.59}, "sites": [["Sr", "4g", 0, 0.2493, 0], ["Co", "2c", 0, 0, 0.5], ["Ru", "2d", 0, 0.5, 0.5], ["O", "4h", 0, 0.2575, 0.5], ["O", "4i", 0.2135, 0, 0.4365], ["O", "4i", 0.2884, 0, 0.0131]], "relaxed_in": "r²SCAN+U (U = 2.3 eV on Co)", "starting_structure": "a calculated one from the Alexandria database"}, "values": {"mean_charges_e": {"Sr": 1.64, "Co": 1.75, "Ru": 2.11, "O": -1.19}, "charges_of_unlike_sites_e": {"O1": -1.21, "O2": -1.16, "O3": -1.2}, "mean_basin_volumes_Å3": {"Sr": 15.4, "Co": 7.4, "Ru": 9.5, "O": 12.0}}, "ground_state": {"method": "r²SCAN+U", "program": "our DFT code", "energy_above_hull_meV_per_atom": 0, "magnetic_order": "antiferromagnetic", "kind_of_order_is_decided_in_this_method": false}, "notes_on_the_results": {"notes": ["The remaining notes are on the crystal's structure and ground state.", "The crystal's relaxation began in space group P2_1/c with 20 atoms in the primitive cell, and ended within 0.03 Å of the higher symmetry of space group C2/m.", "The crystal has moments on Ru, which has no U, and in our tests on such compounds the gap in r²SCAN+U was typically a third of HSE06's.", "The ground state leaves out spin–orbit coupling, which is strong on Ru, and can change or remove the moments, and with them the order and any gap."]}, "run_times": {"this_property": ["Our DFT code, r²SCAN+U single point with Bader charges (20 atoms, 192 k-points, spin-polarised): 74 s on 16 vCPUs (AMD EPYC)."]}}